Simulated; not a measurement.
{"formula": "Co2P2O7", "space_group": "C2/c", "property": "effective masses", "method": {"name": "r²SCAN+U without spin–orbit coupling or phonons, as the bare bands' conductivity masses, averaged over each edge's carriers at 300 K", "program": "The DFT code and BoltzTraP2 26.3.1"}, "notes": ["A carrier's mass is the harmonic mean over directions.", "The distance to the next band is the least at one k-point, among the states within 0.1 eV of the edge.", "The moments are held in their order, which a real crystal may have lost at 300 K. Another order, even of nearly the same energy, can halve or double a heavy mass.", "Values are capped at 50 mₑ. A heavier mass is only rough, and the interpolation's noise can make it far too light.", "These masses can depend strongly on the U, and with the same U two codes differed by a quarter in one of our tests. Real carriers in such a crystal may hop as small polarons, which are left out.", "Coordinates of k are in the reciprocal axes of the conventional cell.", "The remaining notes are on the crystal's structure and ground state.", "In our tests on oxides, the gap in r²SCAN with a U missed measured ones by 0.5 eV on average, and was about as often too wide as too narrow.", "r²SCAN+U can choose the wrong magnetic order, or give one to a crystal that really has none."], "caution": "Some of these results are doubtful; see the notes after them.", "structure": {"cell": {"a": 6.839, "b": 8.352, "c": 9.095, "beta": 106.94}, "sites": [["Co", "8f", 0.0266, 0.1826, 0.481], ["P", "8f", 0.1986, 0.4903, 0.7042], ["O", "4e", 0, 0.5618, 0.25], ["O", "8f", 0.1315, 0.0075, 0.6435], ["O", "8f", 0.1642, 0.3585, 0.1108], ["O", "8f", 0.239, 0.3445, 0.6157]], "relaxed_in": "r²SCAN+U (U = 2.3 eV on Co)", "starting_structure": "a calculated one from the Alexandria database"}, "values": {"electron_mass_mₑ": 28, "electron_masses_by_direction_mₑ": {"along b": 16, "along a": 23, "normal to the ab plane": "over 50"}, "electron_density_of_states_mass_mₑ": 21, "effective_density_of_conduction_states_at_300_K_per_cm3": 2.4e+21, "conduction_bottom_at": "zone-boundary point k = (0.5, 0.5, 0)", "distance_to_the_next_conduction_band_of_its_spin_eV": 0.06, "hole_mass_mₑ": 6.7, "hole_masses_by_direction_mₑ": {"along b": 4.8, "at 2° from the normal to the bc plane": 6.8, "at 2° from c": 11}, "hole_density_of_states_mass_mₑ": 8.6, "effective_density_of_valence_states_at_300_K_per_cm3": 6.3e+20, "valence_top_at": "zone-boundary point k = (0, 0, 0.5)", "distance_to_the_next_valence_band_of_its_spin_eV": 0.12}, "ground_state": {"method": "r²SCAN+U", "program": "dft", "energy_above_hull_meV_per_atom": 9, "magnetic_order": "antiferromagnetic"}, "notes_on_the_results": {"notes": ["Electrons, whose edge lies at the zone-boundary point k = (0.5, 0.5, 0): 15.7 mₑ along b, 23.4 along a and 840 normal to the ab plane, with a harmonic mean of 27.9. Their density-of-states mass, with all bands and valleys, is 20.9 mₑ. At the edge's own wavevector, the next band of its spin lies 0.29 eV higher. Among the states within 0.1 eV of the edge, that vertical distance falls to about 0.06 eV.", "HSE06 puts the valence top at zone-boundary point k = (0.5, 0.5, 0), so the holes' masses may differ from these.", "The remaining notes are on the crystal's structure and ground state.", "The crystal lies 9 meV per atom above another structure of this formula, a measured one (COD 2006658) in space group P2_1/c."], "on_the_method": {"known_error": "We have no test on magnets or on bands as narrow as its electrons' and holes', whose masses depend strongly on the functional and the U, and whose real carriers often hop as small polarons."}}, "run_times": {"this_property": ["r²SCAN+U single point with band energies, 5 runs (22 atoms, 144 k-points, spin-polarised): from 28 s (bands at 28 k-points) to 88 s (bands at 307 k-points) on 16 vCPUs (AMD EPYC), summing to 4.9 min.", "BoltzTraP2, band interpolation and Boltzmann transport (22 atoms, 12 bands, 417 irreducible k-points): 12 s on 4 vCPUs (AMD EPYC).", "Together these used 79 vCPU-minutes."]}}